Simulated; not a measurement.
{"formula": "MnTi5S10", "space_group": "P-3m1", "property": "electric field gradients and quadrupole couplings", "method": {"name": "r²SCAN+rVV10", "program": "dft", "known_error": "In our tests on 74 crystals, none a known magnet or with a U, 83 quadrupole couplings lay typically 10% from the measured ones, but small ones can be far off, and in four salts with nearly degenerate d orbitals Fe's Mössbauer splittings were mostly 1.6 to 3 times too large."}, "notes": ["The gradients are for atoms at rest. Vzz is the tensor's principal value of largest size. A coupling is the size of eQVzz/h, for the isotope's tabulated quadrupole moment Q (Stone, IAEA, INDC(NDS)-0833, 2021). A site's number counts its element's sites in the structure's order.", "The gradients are those of the magnetic state, whose order, uneven filling of the orbitals or slight distortion can give a site a gradient or an asymmetry that the structure's symmetry forbids. Where it makes a site's atoms differ, the largest is given. An NQR line leaves out the hyperfine field of that order, which would split it.", "The remaining notes are on the crystal's structure and ground state.", "Without a U, r²SCAN+rVV10 can turn an insulating sulfide or selenide with moments into a metal, as r²SCAN did GaV₄S₈ in our tests, though most such metals had no gap in HSE06 either.", "r²SCAN+rVV10 can give a metal moments that are too large, or that the real one lacks, and can choose the wrong order."], "caution": "The crystal's structure or ground state is in some doubt; see the notes after the results.", "values": {"sites": {"Mn": {"Vzz_1e21_V_per_m2": -2.65, "asymmetry": 0.0, "Vzz_axis": "along c", "isotope": "55Mn", "quadrupole_coupling_size_MHz": 21.1, "highest_NQR_line_MHz": 6.34}, "Ti1": {"Vzz_1e21_V_per_m2": -1.55, "asymmetry": 0.0, "isotope": "49Ti", "quadrupole_coupling_size_MHz": 9.28, "highest_NQR_line_MHz": 1.99}, "Ti2": {"Vzz_1e21_V_per_m2": -1.46, "asymmetry": 0.0, "isotope": "49Ti", "quadrupole_coupling_size_MHz": 8.73, "highest_NQR_line_MHz": 1.87}, "Ti3": {"Vzz_1e21_V_per_m2": -1.57, "asymmetry": 0.0, "isotope": "49Ti", "quadrupole_coupling_size_MHz": 9.36, "highest_NQR_line_MHz": 2.01}, "S1": {"Vzz_1e21_V_per_m2": 0.55, "asymmetry": 0.0, "isotope": "33S", "quadrupole_coupling_size_MHz": 0.93, "highest_NQR_line_MHz": 0.465}, "S2": {"Vzz_1e21_V_per_m2": -1.29, "asymmetry": 0.0, "isotope": "33S", "quadrupole_coupling_size_MHz": 2.17, "highest_NQR_line_MHz": 1.09}, "S3": {"Vzz_1e21_V_per_m2": -1.25, "asymmetry": 0.0, "isotope": "33S", "quadrupole_coupling_size_MHz": 2.1, "highest_NQR_line_MHz": 1.05}, "S4": {"Vzz_1e21_V_per_m2": -1.15, "asymmetry": 0.0, "isotope": "33S", "quadrupole_coupling_size_MHz": 1.93, "highest_NQR_line_MHz": 0.967}, "S5": {"Vzz_1e21_V_per_m2": -0.19, "asymmetry": 0.0, "isotope": "33S", "quadrupole_coupling_size_MHz": 0.314, "highest_NQR_line_MHz": 0.157}}}, "structure": {"cell": {"a": 3.44, "c": 28.86}, "sites": [["Mn", "1a", 0, 0, 0], ["Ti", "1b", 0, 0, 0.5], ["Ti", "2c", 0, 0, 0.1065], ["Ti", "2c", 0, 0, 0.3022], ["S", "2d", "1/3", "2/3", 0.0526], ["S", "2d", "1/3", "2/3", 0.2537], ["S", "2d", "1/3", "2/3", 0.4517], ["S", "2d", "1/3", "2/3", 0.6496], ["S", "2d", "1/3", "2/3", 0.8473]], "relaxed_in": "r²SCAN+rVV10", "starting_structure": "a calculated one from the Materials Project"}, "ground_state": {"method": "r²SCAN+rVV10", "program": "dft", "energy_above_hull_meV_per_atom": 59, "magnetic_order": "ferrimagnetic", "kind_of_order_is_decided_in_this_method": false}, "notes_on_the_results": {"notes": ["By Löwdin's projections, Mn's d orbitals hold 5.55 electrons, and dxy + dx²−y² − (dxz + dyz)/2 − dz² is −0.09, with z along the axis of Vzz. These counts move charge from anions to cations, so they compare only between sites with like neighbours, and to about 0.03 electron. A positive imbalance makes Vzz more positive, but uneven p orbitals, which aren't counted, often outweigh it.", "At Ti1, Ti2, Ti3, S1, S2, S3, S4 and S5, a coarser mesh of k-points may change the gradient by up to a quarter, or by 0.04 × 10²¹ V/m² where it is small.", "The remaining notes are on the crystal's structure and ground state.", "The magnetic order is undecided, since the lowest states are too close to rank with confidence."]}, "run_times": {"this_property": ["r²SCAN+rVV10 single point with electric field gradients, 2 runs (16 atoms, spin-polarised): 49 s (392 k-points) and 80 s (900 k-points) on 16 vCPUs (AMD EPYC).", "r²SCAN+rVV10 single point (16 atoms, 882 k-points, spin-polarised): 99 s on 16 vCPUs (AMD EPYC).", "Together these used 61 vCPU-minutes."]}}